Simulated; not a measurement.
{"formula": "C5H3NOS", "space_group": "P2_1/c", "property": "band gap under pressure", "method": {"name": "r²SCAN+rVV10, from cells of slightly less and more volume with the shape and atoms relaxed, at 0 K", "program": "dft", "known_error": "In our tests of r²SCAN on nine mostly stiff crystals without moments, the gap's dE/d ln V was on average 1.0 eV from the measured one and its dE/dP 7 meV per GPa, though a soft crystal's error per GPa can be many times that."}, "notes": ["Its molecules, chains or layers are only weakly bound to one another, so the modulus, and any slope per GPa, is rough.", "The remaining notes are on the crystal's structure and ground state.", "In a crystal of molecules, the gap in r²SCAN+rVV10 was typically 35 to 45% narrower than by G₀W₀ in our tests."], "structure": {"cell": {"a": 7.378, "b": 8.233, "c": 10.589, "beta": 124.04}, "sites": [["C", "4e", 0.2188, 0.1655, 0.4302], ["C", "4e", 0.2489, 0.6163, 0.0153], ["C", "4e", 0.2574, 0.1546, 0.5735], ["C", "4e", 0.2581, 0.7144, 0.5263], ["C", "4e", 0.2757, 0.5071, 0.1233], ["H", "4e", 0.2025, 0.2266, 0.8669], ["H", "4e", 0.2671, 0.1169, 0.1109], ["H", "4e", 0.3078, 0.5413, 0.2326], ["O", "4e", 0.2772, 0.2201, 0.1617], ["N", "4e", 0.2648, 0.5739, 0.534], ["S", "4e", 0.2032, 0.5207, 0.855]], "relaxed_in": "r²SCAN+rVV10", "starting_structure": "a measured one from the Crystallography Open Database"}, "values": {"gap_slope_with_pressure_meV_per_GPa": -107, "gap_slope_with_log_volume_eV": 1.18, "least_direct_gap_slope_with_log_volume_eV": 1.48, "hydrostatic_bulk_modulus_GPa": 11.0}, "ground_state": {"method": "r²SCAN+rVV10", "program": "dft", "energy_above_hull_meV_per_atom": 338, "band_gap_eV": 2.79, "magnetic_order": "none"}, "notes_on_the_results": {"notes": ["With 2% less and more volume (steps of 0.02 in ln V), and the shape and atoms relaxed, the pressure changes by +0.24 and −0.20 GPa, which is a bulk modulus of 11.0 GPa. Each 1% of volume changes a by 0.37%, b by 0.10% and c by 0.37%, and the angles too.", "The r²SCAN+rVV10 gap changes by −23 meV when squeezed and by +24 meV when stretched, so dE/d ln V is 1.18 eV and dE/dP is −107.1 meV per GPa.", "The least direct gap changes by −30 meV when squeezed and by +30 meV when stretched, so its dE/d ln V is 1.48 eV and its dE/dP is −133.9 meV per GPa."]}, "run_times": {"this_property": ["r²SCAN+rVV10 relaxation in a fixed cell, 9 runs (44 atoms, 72 k-points): from 10 s (1 step) to 1.8 min (7 steps) on 16 vCPUs, summing to 6.1 min.", "r²SCAN+rVV10 single point with band energies, 3 runs (44 atoms, bands at 45 k-points): from 12 s (3×3×3 k-mesh) to 17 s (24 k-points) on 16 vCPUs, summing to 45 s.", "Together these used 1.8 vCPU-hours."]}}